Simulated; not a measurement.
{"formula": "Ba2SrIrO6", "space_group": "Fm-3m", "property": "dielectric response", "method": {"name": "PBEsol+U (U = 2.5 eV on Ir) perturbation theory, at 0 K, in its magnetic order", "program": "dft", "known_error": "In our tests of PBEsol on magnetic insulators, nearly all with a U, the electronic permittivity was typically 17% above the measured one (17 crystals, whose mean errors ran from 5 to 40%), and the static one typically 15% off, mostly too high, and at worst by about 43% (19, many measured at room temperature), but no tested crystal had a moment on a 4d or 5d metal."}, "notes": ["The indices and the reflectance, at normal incidence, hold well below the gap and above the vibrations, and the polarisability is by Clausius and Mossotti's relation. A single permittivity is a mean over directions, and the single index and the reflectance follow from the mean electronic permittivity. The principal indices are listed lowest first, and the birefringence is their spread.", "Tensors have x along a and y in the plane of a and b.", "The listed frequencies are harmonic, at Γ and transverse, with each degenerate set given once. Stability away from Γ wasn't calculated.", "The static permittivity is for a cell that keeps its shape, so it leaves out any part from a piezoelectric strain.", "The values leave out spin–orbit coupling.", "The remaining notes are on the crystal's structure and ground state.", "A real form can lie above another if it is made at high pressure or temperature. DFT can also misrank two forms, as r²SCAN puts rutile above anatase, and hcp Co above bcc.", "The magnetic orders were compared without spin–orbit coupling, which is strong on Ir, and can change which is lowest.", "r²SCAN can choose the wrong magnetic order, or give one to a crystal that really has none."], "caution": "Some of these results are doubtful; see the notes after them.", "values": {"static_permittivity": 21.8, "electronic_permittivity": 6.74, "ionic_permittivity": 15.0, "refractive_index": 2.6, "principal_refractive_indices": [2.535, 2.544, 2.703], "birefringence": 0.168, "reflectance_below_the_gap": 0.197, "electronic_polarisability_Å3_per_formula_unit": 24.1, "static_permittivity_tensor": [[22.3, 0, 1.3], [0, 24.3, 0], [1.3, 0, 18.6]], "electronic_permittivity_tensor": [[7.06, 0, 0.4], [0, 6.47, 0], [0.4, 0, 6.68]], "born_charges_e": [{"site": "Ba", "mean": 2.75, "tensor": [[2.73, 0, 0.05], [0, 2.8, 0], [-0.18, 0, 2.73]]}, {"site": "Sr", "mean": 3.57, "tensor": [[3.5, 0, -0.49], [0, 3.48, 0], [0.43, 0, 3.73]]}, {"site": "Ir", "mean": 5.91, "tensor": [[6.08, 0, -0.16], [0, 5.9, 0], [0.37, 0, 5.75]]}, {"site": "O1", "mean": -2.49, "tensor": [[-2.76, 0, -1.1], [0, -1.62, 0], [-1.23, 0, -3.08]]}, {"site": "O2", "mean": -2.5, "tensor": [[-2.38, 0.88, 0.69], [0.87, -2.93, -0.76], [0.5, -0.69, -2.19]]}], "infrared_active_frequencies_cm-1": [92, 99, 112, 181, 182, 192, 230, 259, 284, 317, 328, 337, 582, 584, 595], "permittivity_that_each_adds": [3.57, 2.75, 1.56, 1.03, 1.02, 1.05, 0.02, 0.0, 0.01, 0.72, 0.74, 0.76, 0.62, 0.61, 0.55], "other_optical_frequencies_cm-1": [61, 74, 94, 104, 105, 170, 342, 350, 364, 574, 578, 740], "highest_polar_longitudinal_frequency_cm-1": 682}, "structure": {"cell": {"a": 8.567}, "sites": [["Ba", "8c", 0.25, 0.25, 0.25], ["Sr", "4a", 0, 0, 0], ["Ir", "4b", 0.5, 0.5, 0.5], ["O", "24e", 0.2758, 0, 0]], "relaxed_in": "r²SCAN", "starting_structure": "a measured one from the Crystallography Open Database"}, "ground_state": {"method": "r²SCAN", "program": "dft", "energy_above_hull_meV_per_atom": 10, "magnetic_order": "antiferromagnetic", "kind_of_order_is_decided_in_this_method": false}, "notes_on_the_results": {"notes": ["Perturbation theory here doesn't take r²SCAN with spin, so the crystal was relaxed again in PBEsol+U, with a U of 2.5 eV on Ir. These results are for that crystal, and the structure that is given is the one from which it began. The new cell is 2.4% smaller, with the space group C2/m, and its gap on the k-mesh is 0.57 eV. Any axes, sites and symmetries in these results are that group's.", "Of the 15.0 that the ions add to the mean permittivity, 3.57 comes from the vibration at 92 cm⁻¹ (kinetic energy 56% Ba, 24% Ir and 16% O), 2.75 from that at 99 cm⁻¹ (57% Ba, 25% Ir and 14% O) and 1.56 from that at 112 cm⁻¹ (57% Ba and 27% Ir). The polar vibrations' mean frequency, weighted by what each adds and taken over inverse squares, is 126 cm⁻¹.", "The lowest optical vibration's kinetic energy is 81% O and 19% Ba, and the highest one's 100% O.", "In PBEsol+U the crystal relaxed again into space group C2/m. So the given structure's own values may differ.", "With so narrow a gap the electronic permittivity can be far off.", "Whether it has a gap depends on its magnetic state, since it is a metal in at least one other that was tried.", "A separate calculation in HSE06, on the structure that is given, gave a mean electronic permittivity of 4.73. HSE06 was usually the nearer to measurement in our tests on magnets, so this record's electronic permittivity and indices may be too high by more than its known error says. But with so narrow a gap HSE06's can be far off too.", "The remaining notes are on the crystal's structure and ground state.", "The crystal's relaxation began in space group R-3m with 10 atoms in the primitive cell, and ended within 0.03 Å of the higher symmetry of space group Fm-3m.", "The crystal lies 10 meV per atom above another structure of this formula, one from our own calculations in space group C2/m.", "The magnetic order is undecided, since the states that were compared may fill their orbitals differently.", "Without a U, the gap in r²SCAN of a compound with moments on an open d shell can be several times too narrow."]}, "run_times": {"this_property": ["PBEsol+U single point, 6 runs (20 atoms, 36 k-points, spin-polarised): 17 to 33 s each on 4 vCPUs (AMD EPYC), summing to 2.9 min.", "PBEsol+U single point, 2 runs (20 atoms, spin-polarised): 15 s (120 k-points) and 17 s (144 k-points) on 16 vCPUs (AMD EPYC).", "PBEsol+U search for the lowest filling of the orbitals (20 atoms, 8 k-points, spin-polarised, light settings): 5 s on 4 vCPUs (AMD EPYC).", "PBEsol+U relaxation (20 atoms, 75 k-points, spin-polarised, 18 steps): 3.2 min on 16 vCPUs (AMD EPYC).", "PBEsol+U single point with band energies, 3 runs (20 atoms, 120 k-points, spin-polarised): from 21 s (bands at 10 k-points) to 37 s (bands at 43 k-points) on 16 vCPUs, summing to 84 s.", "PBEsol+U DFPT Γ-point phonons, permittivity and Born charges with their ground state (20 atoms, 120 k-points, 240-point k-mesh for the field's response in a reduced basis, spin-polarised): 59 min on 16 vCPUs (AMD EPYC).", "Together these used 17 vCPU-hours."]}}